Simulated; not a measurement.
{"formula": "Mg4NiBi", "space_group": "Immm", "property": "Bader charges", "method": {"name": "r²SCAN, with Bader's analysis of the density", "program": "our DFT code", "known_error": "In our tests on over 100 crystals, our DFT code's and VASP's mean charges of an element differed by 0.01 e in the median, and by about 0.3 e at most, in perchlorates, where our DFT code's match a calculation with all the electrons."}, "notes": ["Sites are numbered by element in the order of the structure's list, and are given only where an element's atoms differ by 0.05 e or more.", "A Bader charge is not an oxidation state: in a salt it's usually smaller, and in an alloy it also counts how the atoms share the space.", "Our own script averages the atoms' charges, and gives any maximum of the density on a bond between two like atoms of a non-metal or metalloid to those atoms.", "Electrons between the atoms, as in an electride, count as an atom's unless the density has a maximum there.", "The values leave out spin–orbit coupling."], "caution": "The crystal's structure or ground state is in some doubt; see the notes after the results.", "structure": {"cell": {"a": 5.282, "b": 7.088, "c": 13.858}, "sites": [["Mg", "4g", 0, 0.2833, 0], ["Mg", "4i", 0, 0, 0.1617], ["Mg", "8l", 0, 0.2617, 0.3784], ["Ni", "4e", 0.2828, 0, 0], ["Bi", "4j", 0.5, 0, 0.3144]], "relaxed_in": "r²SCAN", "starting_structure": "a calculated one from the Alexandria database"}, "values": {"mean_charges_e": {"Mg": 1.4, "Ni": -3.13, "Bi": -2.46}, "charges_of_unlike_sites_e": {"Mg1": 1.45, "Mg2": 1.36, "Mg3": 1.39}, "mean_basin_volumes_Å3": {"Mg": 8.9, "Ni": 37.3, "Bi": 56.6}}, "ground_state": {"method": "r²SCAN", "program": "our DFT code", "energy_above_hull_meV_per_atom": 53, "magnetic_order": "none"}, "notes_on_the_results": {"notes": ["The remaining notes are on the crystal's structure and ground state.", "Another structure of this formula, one from Alexandria in space group C2/c, lies 11 meV per atom below the crystal."]}, "run_times": {"this_property": ["Our DFT code, r²SCAN single point with Bader charges (12 atoms, 360 k-points): 15 s on 16 vCPUs (Intel Xeon)."]}}